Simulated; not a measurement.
{"formula": "Ba2ZnAs2", "space_group": "Cmc2_1", "property": "lattice thermal conductivity", "of": {"temperature_K": 600}, "method": {"name": "the phonons' Boltzmann equation with three-phonon, four-phonon and isotope scattering, and wave-like tunnelling between branches, on forces from r²SCAN+rVV10", "program": "The DFT code, phono3py 4.13 and FourPhonon 1.3, with our own scripts for the force constants", "known_error": "In our test of r²SCAN near 300 K on 7 crystals with such strongly damped phonons, it was typically a factor of 1.4 from the measured value, and mostly too low."}, "notes": ["The crystal is taken as perfectly ordered, and any mixing of its elements on one kind of site, as in a solid solution, would usually lower the conductivity, and greatly if their masses differ widely.", "The conductivity is a mean over directions, for the perfect lattice as it is at 0 K, whether or not that survives to this temperature.", "The force constants were fitted to the forces in 142 randomly displaced supercells, with Born charges found by perturbation theory with r²SCAN.", "The strongest bonds set the cubic forces' share, which says little of a loosely held atom.", "The carriers' medians are weighted by the heat that each mode carries, and that of the free path needn't be the product of the other two. These medians follow whichever modes still carry the heat, so more scattering can raise them.", "The carriers' speed along a direction is only its part that way, and the figures that name no direction are of the mean.", "Branches are counted from the lowest at each wavevector.", "The phonons' mesh has 918 wavevectors, and a listed mode's share of the heat is that of all its equivalent wavevectors together. The modes nearest Γ also stand for the longer waves that the mesh misses, so their shares, and those of the lowest frequencies, depend on the mesh.", "Tunnelling between branches is in the conductivity, and is left out of the shares of the heat and of the medians.", "An element's sites are numbered in the order in which the structure lists them.", "Wavevectors q are in the reciprocal axes of the conventional cell. After ≡ comes the shortest equivalent one."], "caution": "Some of these results are doubtful; see the notes after them.", "values": {"conductivity_W_per_m_K": 0.84, "conductivity_by_axis_W_per_m_K": {"a": 1.4, "b": 0.5, "c": 0.62}, "isotopically_pure_conductivity_W_per_m_K": 0.84, "conductivity_in_100_nm_grains_W_per_m_K": 0.72, "conductivity_by_axis_within_one_100_nm_grain_W_per_m_K": {"a": 1.2, "b": 0.43, "c": 0.52}, "frequency_below_which_heat_is_carried_in_100_nm_grains_cm-1": {"50%": 42, "90%": 110}, "percent_of_heat_by_the_lowest_three_branches_in_100_nm_grains": 57, "lattice_thermal_diffusivity_mm2_per_s": 0.65, "isochoric_heat_capacity_MJ_per_m3_K": 1.3, "heat_carriers": {"median_free_path_nm": 7.6, "median_speed_km_per_s": 1.5, "median_lifetime_ps": 4.9, "percent_of_heat_capacity_that_carries_half_the_heat": 1.6}, "heat_carriers_along_the_best_direction": {"median_speed_km_per_s": 1.3, "median_lifetime_ps": 3.9, "percent_of_heat_capacity_that_carries_half_the_heat": 1.7}, "heat_carriers_along_the_worst_direction": {"median_speed_km_per_s": 1.4, "median_lifetime_ps": 7.0, "percent_of_heat_capacity_that_carries_half_the_heat": 0.23}, "frequency_below_which_heat_is_carried_cm-1": {"50%": 35, "90%": 103}, "percent_of_heat_by_frequency_cm-1": {"0 to 20": 25, "20 to 40": 31, "40 to 60": 17, "60 to 80": 11, "80 to 100": 5, "100 to 120": 4, "120 to 140": 2, "140 to 160": 2, "over 160": 4}, "percent_of_heat_by_branch": {"1": 21, "2": 20, "3": 22, "4": 5, "5": 5, "6": 4, "7 to 30": 21}, "modes_that_carry_the_most_heat": [{"branch": 3, "at": "q = (1/17, 0, 0)", "equivalent_wavevectors": 2, "frequency_cm-1": 19, "speed_km_per_s": 4.1, "lifetime_ps": 39, "percent_of_heat": 4.1}, {"branch": 3, "at": "q = (1/17, 0, 1/9)", "equivalent_wavevectors": 4, "frequency_cm-1": 24, "speed_km_per_s": 3.7, "lifetime_ps": 14, "percent_of_heat": 2.3}, {"branch": 3, "at": "q = (0, 0, 1/9)", "equivalent_wavevectors": 2, "frequency_cm-1": 14, "speed_km_per_s": 2.9, "lifetime_ps": 38, "percent_of_heat": 2.1}, {"branch": 3, "at": "q = (1/17, 1/3, 1/9)", "equivalent_wavevectors": 8, "frequency_cm-1": 32, "speed_km_per_s": 3.4, "lifetime_ps": 6.8, "percent_of_heat": 1.9}, {"branch": 1, "at": "q = (1/17, 0, 1/9)", "equivalent_wavevectors": 4, "frequency_cm-1": 13, "speed_km_per_s": 1.9, "lifetime_ps": 43, "percent_of_heat": 1.9}, {"branch": 2, "at": "q = (1/17, 1/3, 1/9)", "equivalent_wavevectors": 8, "frequency_cm-1": 19, "speed_km_per_s": 2.0, "lifetime_ps": 16, "percent_of_heat": 1.6}, {"branch": 3, "at": "q = (1/17, 1/3, 0)", "equivalent_wavevectors": 4, "frequency_cm-1": 28, "speed_km_per_s": 3.8, "lifetime_ps": 7.1, "percent_of_heat": 1.4}, {"branch": 1, "at": "q = (1/17, 0, 0)", "equivalent_wavevectors": 2, "frequency_cm-1": 10, "speed_km_per_s": 2.2, "lifetime_ps": 48, "percent_of_heat": 1.4}], "heat_capacity_weighted_anharmonic_linewidth_percent_of_frequency": 4.2, "cubic_forces_at_classical_thermal_displacements_percent_of_harmonic": 29, "four_phonon_percent_of_heat_carrying_phonons_scattering": 9, "tunnelling_percent_of_conductivity": 15}, "structure": {"cell": {"a": 4.396, "b": 18.194, "c": 7.888}, "sites": [["Ba", "4a", 0, 0.029, 0], ["Ba", "4a", 0, 0.2094, 0.316], ["Zn", "4a", 0, 0.3837, 0.098], ["As", "4a", 0, 0.1607, 0.7201], ["As", "4a", 0, 0.4258, 0.799]], "relaxed_in": "r²SCAN+rVV10", "starting_structure": "a calculated one from the Alexandria database"}, "ground_state": {"method": "r²SCAN+rVV10", "program": "dft", "energy_above_hull_meV_per_atom": 38, "magnetic_order": "none"}, "notes_on_the_results": {"notes": ["The conductivity would be 9% higher without four-phonon scattering, and 2% lower in the relaxation-time approximation.", "Our own correction for the longest sound waves, which phono3py's mesh samples poorly, gives 9% of the conductivity.", "The grains' walls are taken to scatter every phonon. The conductivity in grains includes 0.13 W/(m K) of tunnelling, which was calculated again with the walls' scattering added to the modes' widths. The values by axis within one grain include tunnelling.", "Tunnelling isn't calculated again for the mean values without four-phonon scattering and with one isotope of each element, but is held at 0.13 W/(m K).", "By the fitted force constants, the lowest optical mode at Γ is 50 cm⁻¹, with 59% of its kinetic energy on Ba (42% on Ba2 and 17% on Ba1) and 33% on As (25% on As2); and the lowest mode of the waves that double the cell, at the zone-boundary point q = (1, 0, 0) ≡ (0, 1, 0), is 27 cm⁻¹, moving the atoms mostly along c, with 67% of its kinetic energy on Ba (60% on Ba2), 19% on As (10% on As1) and 13% on Zn. Under 40 cm⁻¹ the fit can be off by tens of cm⁻¹, and can hide a weak instability. A mode can be low because its atoms are heavy, so these shares needn't show which atom is held most loosely.", "At 600 K its phonons are strongly damped. Heat then also shifts their frequencies, which is left out, and can change the value by a third or more.", "A separate calculation of its harmonic spectrum, by frozen waves, found no imaginary mode at its own wavevectors.", "The remaining notes are on the crystal's structure and ground state.", "The crystal lies 38 meV per atom above another structure of this formula, a measured one (COD 4315625) in space group Ibam.", "In r²SCAN+rVV10, a gap as narrow as this crystal's is often half the real one, or less."]}, "run_times": {"this_property": ["Drawing of randomly displaced supercells: 1 s on 4 vCPUs (AMD EPYC).", "r²SCAN+rVV10 single point, 146 runs: from 8 s (30 atoms, 18 k-points) to 2.3 min (50 atoms, 40 k-points) on 16 vCPUs, summing to 1.8 h.", "r²SCAN DFPT permittivity and Born charges with their ground state (10 atoms, 120 k-points, further k-points of its own for the field's response): 2.1 min on 16 vCPUs (Intel Xeon).", "phono3py and FourPhonon, phonon Boltzmann transport with three-phonon scattering and randomly sampled four-phonon processes, after a fit of force constants to given forces (10 atoms, 918 three-phonon q-points): 3.5 min on 16 vCPUs (Intel Xeon).", "Together these used 30 vCPU-hours."]}}